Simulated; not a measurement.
{"material": "amorphous SiO₂/largely crystalline HfO₂ with an oxide layer of 75% Tm and 25% Po", "family": "dipole layers between amorphous silica and largely crystalline hafnia", "design": {"dopant": "Po", "codopant": "Tm", "share": 75}, "added_cations_1e14_per_cm2": {"Po": 1.81, "Tm": 5.44}, "method": "Learned potentials made this structure. NEP89 quenched the two films, and PET-MAD relaxed them, and then, with every mass set to 25 u, melted the middle of the stack at 5000 K, held it at 3200 K for 4.5 ps, cooled it to 1400 K in 9 ps and then to 100 K, and relaxed it. r²SCAN in our DFT code at 500 eV (PAW, Γ point, dipole correction) then relaxed it for up to 12 steps, towards 0.12 eV/Å. Atoms tagged 0 stayed where the potentials put them, and those tagged 2 moved as one body. The undoped stacks' and crystalline oxides' values were calculated beforehand in our DFT code, with the same PAW files. A threshold shift is the vacuum step of a blank, which is the same stack with a layer of HfO₂, less this stack's. The learned potential is poor for open 4f shells, so it melted Lu in place of Tm, and only the DFT relaxation tells the two apart. There Tm is trivalent, with its 4f electrons held in the core, so their levels are left out of the gap.", "check_against_measurements": "This method missed its check: for six elements, differences between mean shifts were 0.32 V off, where 0.25 was allowed and predicting no change gives 0.44. That supports a large change's direction, and not its size. The other quantities are unchecked. No measured shift was compared for Po. No measured shift was compared for Tm.", "limits": "There is no silicon channel, gate metal or fixed charge, and the layer was put at the interface by hand. The potentials have no explicit long-range electrostatics. PET-MAD's energies favour large dipoles more than r²SCAN's do, so it probably exaggerates differences between layers. The slab's free faces can set its gap. The melt's height is fixed by an assumed volume for each oxide, which the added thickness mostly repeats.", "note": "This is one small glass. Its step scatters from glass to glass by 0.6 to 1.2 V, depending on the layer, so only the mean of many is a prediction. A state's shares are as our DFT code divides it among the atoms, and another division would give other shares.", "caution": "Some of these results are doubtful; see the notes after them.", "zero_of_the_shifts": "The blank only adds HfO₂ to HfO₂, which should shift nothing, yet its vacuum step lies 0.26 ± 0.05 V from that of the stack with no layer, for an unknown cause. So the zero of these shifts is unsure by about that much, and those from the blank were mostly more negative than the measured ones.", "threshold_shift_of_all_cells_V": {"mean": -0.529, "standard_error": 0.073, "cells": 125, "mean_from_the_stack_with_no_layer": -0.262}, "r2SCAN": {"vacuum_step_hafnia_less_silica_eV": -1.463, "slab_gap_eV": 2.319, "highest_filled_state_shares": {"Si": 0.03, "O": 0.95, "Hf": 0.0, "Tm": 0.02, "Po": 0.0}, "lowest_empty_state_shares": {"Si": 0.01, "O": 0.45, "Hf": 0.05, "Tm": 0.01, "Po": 0.48}, "threshold_shift_V": -0.137, "largest_force_left_eV_per_angstrom": 0.435, "dopants": {"Po": {"effective_coordination_number": 3.8, "oxygen_bond_angstrom": 2.115, "share_of_its_oxygens_on_Si": 0.0, "share_of_its_oxygens_on_Hf": 0.86}, "Tm": {"effective_coordination_number": 5.43, "oxygen_bond_angstrom": 2.212, "share_of_its_oxygens_on_Si": 0.43, "share_of_its_oxygens_on_Hf": 0.7}}, "Si_O_Si_bridges": 41, "oxygens_on_one_Si": 14, "O_O_bonds": 0}, "structure_from_the_learned_potentials": {"cell_angstrom": [10.5, 10.5, 29.0], "elements": "Si Si Si Si O Si O O O O O O O O Si O Si O O O O Si Si O Si O Si Si O Si O Si O O Si O O Si Si O Si O O O Si O Si O O O O O O O O Si O O O Si O O O O O O Si O O O Si O O O O Hf Hf Hf O O Hf O Hf O Hf O O Hf O O Hf Hf O O Hf Hf O O Hf Hf O O O O Hf O O Hf O Hf O O Hf O O O O O O O Hf O O O O Hf Hf O O O O O Hf Hf O O O O O O O O Hf Hf O O Tm O O Tm O Po Tm O O Tm O O O Po Tm O Tm O O", "tags": "101101010100101010011001100100000010100100011100110111110010110101011110122222222111122111122121111111221112212121212212111211212211122212122222111111111111111111111", "positions_angstrom": [[1.542, 9.534, 13.179], [0.029, 0.477, 6.155], [3.356, 1.091, 14.755], [2.016, 2.309, 9.862], [0.359, 4.674, 5.516], [9.588, 2.79, 10.941], [9.82, 3.483, 7.538], [6.539, 0.403, 11.004], [0.684, 6.24, 7.725], [0.032, 9.946, 13.452], [0.181, 1.954, 5.503], [3.672, 9.9, 7.807], [6.423, 7.534, 13.289], [10.15, 7.222, 5.527], [4.41, 3.836, 9.497], [7.643, 7.976, 5.605], [10.298, 6.213, 9.124], [6.54, 6.491, 7.403], [8.519, 3.264, 5.235], [4.318, 9.831, 10.456], [10.494, 7.656, 9.86], [5.299, 6.483, 8.415], [2.772, 0.63, 7.206], [0.734, 1.914, 18.49], [8.102, 0.182, 11.242], [7.267, 3.893, 7.457], [9.726, 9.904, 8.676], [1.422, 6.707, 14.302], [4.418, 3.445, 7.906], [9.18, 8.419, 6.031], [9.658, 9.838, 5.356], [4.358, 3.107, 6.336], [4.987, 6.878, 5.324], [2.139, 1.494, 8.434], [9.988, 5.395, 12.022], [1.559, 10.446, 6.363], [2.582, 5.66, 14.606], [0.732, 6.16, 6.095], [6.57, 6.749, 5.814], [5.216, 7.962, 9.134], [3.713, 6.039, 5.987], [9.44, 8.628, 7.65], [3.912, 6.239, 7.591], [2.521, 0.26, 13.608], [3.911, 9.03, 9.156], [4.473, 2.021, 13.947], [8.556, 4.02, 8.412], [9.779, 0.637, 7.6], [2.596, 1.469, 11.068], [8.486, 6.062, 12.257], [2.232, 6.563, 5.594], [0.423, 2.535, 10.117], [6.259, 10.429, 18.0], [9.005, 1.453, 11.674], [8.47, 3.256, 9.835], [7.425, 6.252, 13.492], [7.074, 5.351, 5.164], [8.817, 5.601, 8.735], [9.758, 3.792, 12.226], [9.993, 3.36, 5.926], [0.107, 5.363, 10.504], [5.108, 2.854, 10.526], [3.708, 4.437, 5.639], [0.673, 9.968, 9.383], [3.584, 1.677, 6.247], [0.473, 6.119, 13.08], [7.146, 3.866, 5.832], [2.772, 3.778, 9.756], [2.574, 8.13, 9.398], [8.601, 10.011, 9.821], [1.245, 8.666, 10.142], [5.812, 2.971, 5.602], [9.146, 7.488, 17.436], [0.682, 6.603, 23.783], [7.686, 6.603, 23.776], [4.185, 10.484, 22.305], [5.934, 2.649, 23.406], [7.685, 10.486, 22.307], [5.935, 4.119, 22.013], [9.437, 6.648, 21.82], [9.434, 2.648, 23.412], [9.546, 5.178, 18.262], [10.294, 2.088, 16.658], [9.402, 9.96, 18.331], [8.928, 0.068, 14.39], [5.936, 6.647, 21.82], [9.435, 4.12, 22.022], [4.409, 4.101, 18.497], [2.213, 10.151, 18.009], [8.79, 2.215, 18.071], [5.864, 9.34, 14.642], [7.685, 5.234, 22.303], [7.681, 3.796, 23.833], [7.408, 7.996, 19.314], [0.685, 5.236, 22.308], [9.536, 1.004, 19.585], [6.448, 4.962, 13.881], [0.707, 7.771, 19.153], [9.448, 5.693, 16.29], [2.335, 1.008, 19.495], [10.314, 0.188, 15.98], [0.696, 5.529, 20.236], [2.431, 1.4, 21.823], [2.434, 9.372, 22.022], [9.561, 6.649, 19.593], [4.61, 4.163, 16.445], [4.15, 0.106, 20.161], [0.683, 10.486, 22.309], [5.936, 1.396, 21.823], [2.333, 6.511, 19.418], [2.431, 6.65, 21.825], [2.547, 7.612, 17.335], [4.185, 5.235, 22.304], [7.686, 4.448, 16.413], [4.186, 6.601, 23.779], [5.987, 5.572, 18.165], [9.434, 9.371, 22.017], [4.186, 3.794, 23.831], [3.662, 2.299, 18.794], [5.936, 9.368, 22.016], [5.951, 6.756, 19.78], [6.083, 2.973, 19.151], [7.834, 9.345, 15.588], [0.684, 1.354, 23.784], [7.71, 5.494, 20.2], [5.836, 1.072, 19.598], [2.434, 2.648, 23.409], [0.674, 0.1, 20.284], [7.683, 9.045, 23.833], [0.682, 9.046, 23.834], [2.592, 5.006, 18.09], [4.197, 7.763, 19.366], [7.773, 9.112, 17.654], [2.433, 7.899, 23.41], [4.185, 9.043, 23.832], [0.685, 3.796, 23.836], [8.739, 2.056, 15.084], [7.685, 1.354, 23.782], [4.203, 5.347, 20.163], [4.184, 1.352, 23.778], [2.435, 4.121, 22.02], [9.434, 1.399, 21.826], [5.935, 7.897, 23.406], [9.434, 7.898, 23.406], [5.203, 5.328, 9.556], [8.16, 6.502, 14.924], [7.754, 4.07, 18.506], [1.983, 8.214, 14.044], [2.346, 2.019, 15.643], [5.974, 5.782, 15.952], [1.628, 9.001, 11.651], [6.656, 2.669, 14.796], [6.005, 8.834, 11.451], [8.091, 9.625, 12.483], [6.816, 0.695, 14.228], [2.428, 4.172, 16.008], [4.269, 10.417, 15.553], [5.542, 7.937, 16.195], [7.668, 0.445, 20.212], [3.97, 9.017, 17.606], [4.523, 1.197, 11.697], [4.956, 9.656, 12.963], [0.565, 8.742, 17.191], [0.461, 6.92, 15.631], [0.206, 4.008, 16.064]]}, "structure_after_r2SCAN": {"cell_angstrom": [10.5, 10.5, 29.0], "elements": "Si Si Si Si O Si O O O O O O O O Si O Si O O O O Si Si O Si O Si Si O Si O Si O O Si O O Si Si O Si O O O Si O Si O O O O O O O O Si O O O Si O O O O O O Si O O O Si O O O O Hf Hf Hf O O Hf O Hf O Hf O O Hf O O Hf Hf O O Hf Hf O O Hf Hf O O O O Hf O O Hf O Hf O O Hf O O O O O O O Hf O O O O Hf Hf O O O O O Hf Hf O O O O O O O O Hf Hf O O Tm O O Tm O Po Tm O O Tm O O O Po Tm O Tm O O", "tags": "101101010100101010011001100100000010100100011100110111110010110101011110122222222111122111122121111111221112212121212212111211212211122212122222111111111111111111111", "positions_angstrom": [[1.578, 9.082, 13.065], [0.029, 0.477, 6.155], [3.305, 0.647, 14.63], [1.99, 2.302, 9.85], [0.359, 4.674, 5.516], [9.554, 2.724, 10.867], [9.82, 3.483, 7.538], [6.476, 0.401, 10.978], [0.684, 6.24, 7.725], [-0.005, 9.216, 13.169], [0.181, 1.954, 5.503], [3.672, 9.9, 7.807], [6.526, 7.377, 13.082], [10.15, 7.222, 5.527], [4.383, 3.832, 9.492], [7.643, 7.976, 5.605], [10.312, 6.148, 9.09], [6.54, 6.491, 7.403], [8.519, 3.264, 5.235], [4.227, 9.762, 10.462], [10.474, 7.55, 9.887], [5.299, 6.483, 8.415], [2.772, 0.63, 7.206], [0.871, 1.322, 18.192], [8.032, 0.147, 11.146], [7.267, 3.893, 7.457], [9.726, 9.904, 8.676], [1.701, 6.31, 14.086], [4.418, 3.445, 7.906], [9.18, 8.419, 6.031], [9.658, 9.838, 5.356], [4.358, 3.107, 6.336], [4.987, 6.878, 5.324], [2.139, 1.494, 8.434], [10.088, 5.29, 11.858], [1.559, 10.446, 6.363], [2.959, 5.35, 14.242], [0.732, 6.16, 6.095], [6.57, 6.749, 5.814], [5.205, 7.961, 9.127], [3.713, 6.039, 5.987], [9.44, 8.628, 7.65], [3.912, 6.239, 7.591], [2.389, -0.114, 13.511], [3.87, 8.998, 9.126], [4.175, 1.74, 13.828], [8.556, 4.02, 8.412], [9.779, 0.637, 7.6], [2.516, 1.468, 11.078], [8.658, 6.073, 12.022], [2.232, 6.563, 5.594], [0.378, 2.457, 10.058], [6.279, 9.687, 17.517], [8.928, 1.413, 11.618], [8.426, 3.231, 9.814], [7.486, 6.065, 13.184], [7.074, 5.351, 5.164], [8.817, 5.601, 8.735], [9.706, 3.719, 12.169], [9.993, 3.36, 5.926], [0.208, 5.185, 10.36], [5.048, 2.843, 10.535], [3.708, 4.437, 5.639], [0.633, 9.892, 9.472], [3.584, 1.677, 6.247], [0.696, 5.854, 12.876], [7.146, 3.866, 5.832], [2.736, 3.775, 9.734], [2.537, 8.078, 9.211], [8.533, 10.014, 9.739], [1.254, 8.527, 10.076], [5.812, 2.971, 5.602], [9.267, 6.816, 17.054], [0.734, 5.747, 23.274], [7.737, 5.747, 23.266], [4.236, 9.628, 21.796], [5.986, 1.793, 22.896], [7.736, 9.63, 21.798], [5.986, 3.263, 21.504], [9.488, 5.792, 21.311], [9.485, 1.792, 22.903], [9.543, 4.458, 17.7], [10.7, 1.507, 16.262], [9.482, 9.234, 17.922], [9.055, -0.512, 14.224], [5.987, 5.791, 21.311], [9.487, 3.264, 21.512], [4.482, 3.315, 17.968], [2.276, 9.457, 17.628], [8.984, 1.518, 17.549], [5.89, 9.156, 14.646], [7.737, 4.378, 21.793], [7.732, 2.94, 23.324], [7.495, 7.192, 18.943], [0.736, 4.38, 21.799], [9.593, 0.31, 19.109], [6.53, 4.752, 13.359], [0.77, 6.995, 18.815], [9.616, 5.153, 15.821], [2.387, 0.301, 19.098], [10.483, -0.437, 15.698], [0.741, 4.673, 19.712], [2.483, 0.544, 21.314], [2.485, 8.516, 21.512], [9.63, 5.847, 19.138], [4.624, 3.536, 15.972], [4.218, -0.744, 19.644], [0.734, 9.63, 21.799], [5.988, 0.54, 21.313], [2.409, 5.708, 18.969], [2.482, 5.794, 21.315], [2.665, 6.887, 17.085], [4.236, 4.379, 21.795], [7.664, 3.585, 15.655], [4.238, 5.745, 23.269], [6.11, 4.832, 17.571], [9.485, 8.515, 21.507], [4.237, 2.938, 23.322], [3.849, 1.494, 18.42], [5.987, 8.512, 21.507], [6.063, 5.891, 19.284], [6.198, 2.238, 18.657], [7.912, 8.76, 15.308], [0.735, 0.498, 23.274], [7.771, 4.609, 19.678], [5.866, 0.355, 19.119], [2.486, 1.792, 22.899], [0.712, -0.666, 19.788], [7.734, 8.189, 23.324], [0.733, 8.19, 23.324], [2.649, 4.224, 17.604], [4.328, 6.962, 19.042], [7.842, 8.376, 17.33], [2.485, 7.043, 22.9], [4.237, 8.187, 23.323], [0.736, 2.94, 23.326], [9.323, 1.552, 14.466], [7.736, 0.497, 23.273], [4.292, 4.503, 19.646], [4.235, 0.496, 23.268], [2.486, 3.265, 21.51], [9.485, 0.543, 21.317], [5.986, 7.041, 22.896], [9.485, 7.041, 22.897], [5.187, 5.323, 9.553], [8.244, 6.009, 14.64], [7.805, 3.275, 17.858], [2.117, 7.868, 14.023], [2.219, 1.468, 15.589], [5.791, 5.221, 15.381], [1.839, 8.613, 11.552], [7.505, 2.404, 13.984], [5.986, 8.753, 11.385], [8.036, 9.564, 12.358], [6.973, 0.514, 14.596], [2.556, 3.666, 15.448], [4.217, 10.039, 15.462], [5.572, 7.403, 15.907], [7.716, -0.324, 19.692], [4.073, 8.31, 17.413], [4.445, 1.149, 11.686], [5.052, 9.581, 12.968], [0.699, 8.087, 16.914], [0.719, 6.278, 15.405], [0.342, 3.484, 15.592]]}, "notes_on_the_results": {"known_limit": "Where our DFT code holds a lanthanide's 4f shell in the core, it uses pslibrary's PAW files with an added f projector. That projector was set by agreement with VASP, so a repeat in VASP isn't wholly independent. "}, "run_times": ["melt and quench of 2 cells with the learned potential PET-MAD, 64 runs (165 atoms): 2,279 to 7,648 s each on 4 vCPUs (AMD EPYC, Intel Xeon).", "r²SCAN relaxation in our DFT code, 127 runs (165 atoms): 363 to 1,879 s each on 16 vCPUs (AMD EPYC, Intel Xeon).", "HSE06 single point in our DFT code, 4 runs (165 atoms): 775 to 1,304 s each on 16 vCPUs (AMD EPYC, Intel Xeon)."]}